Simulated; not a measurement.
{"property": "local vibrational modes of a defect", "host": "bulk 2H-MoS₂", "formula": "MoS2", "defect": "F on a site of S paired with N on a site of S", "symbol": "F_S–N_S", "charge": "0", "space_group_of_the_host": "P6_3/mmc", "series": ["Local modes of N on a site of S paired with another defect, in bulk 2H-MoS₂", "Local modes of F_S–N_S in bulk 2H-MoS₂, by charge", "Local modes of F_S–N_S(0) across hosts"], "method": "Every value is calculated by DFT, and not measured, in the plane-wave PAW program VASP 6.6.1, and is in the meta-GGA r²SCAN unless it's under another method's name. The cell has 72 sites, on the measured lattice (Physical Review B 65, 0921051, 2002), with one mean-value k-point, a cutoff of 500 eV and the PAW files F_GW_new, Mo_sv_GW, N_GW_new and S_GW. Each run began with a rough one in PBEsol. The form and spin that it starts from were the lowest at this charge in HSE06, in a search of many sites, shapes and spins in our DFT code, on an earlier build, in which this charge is stable for some Fermi levels. That leaves out states whose carrier spreads into the host's bands. Such a search misses a lower form in about 4% of cases. r²SCAN relaxed that start, and moved each light atom (N#1 and F#2) by ±0.02 Å along three axes. The other force constants began as the perfect supercell's in r²SCAN, with guessed springs for new bonds. Those that a local mode needs were then calculated, by further moves along it, until at least 95% of it lay along calculated moves. That analysis is by our own code. To compare methods, the screened hybrid HSE06 and the GGAs PBEsol and RPBE were each set to relax the defect in that cell, and to move it there along the highest of those modes, up to three (only the highest of a degenerate set), allowing for a small change in their shape. All keep that one lattice. Each method's own would change its values. There is no dispersion term, spin–orbit coupling, temperature or zero-point expansion of the lattice.", "lab_check": "For modes of heavier atoms, r²SCAN passed a check against 45 measured lines in semiconductors, with none in an oxide. It found no mode for one. Its harmonic values of the rest were 2.0% off on average and 9% at worst, and its changes between defects in one host were 8% off, with the right sign in 269 of the 270 that were over 3%. HSE06 was about 2% off, and PBEsol and RPBE 3 to 4% too low. Over both H and heavier atoms, 45 isotope shifts were 4.6% off. Most of the measured lines were read in abstracts, reviews and tables, and no mode in a gap of the host's bands was among them.", "known_error": "In 95 defects in oxides, nitrides and other crystals with wide gaps, a cell of about twice this size changed local modes by 0.5% on average and 2.6% at most, but for one that relaxed otherwise. A 2×2×2 k-mesh changed those of about 120 defects by 0.2% on average and 3% at most. Harder PAW files at 950 eV changed 115 defects' modes by 0.5% on average and 7% at most. Moving every atom changed three defects' by at most 0.2%. A mode near a band's edge can count as local in one cell and not in another, and one can be missed if it's weakly localised, above all in a gap, or if it lies mostly on a displaced neighbour. Under 1,000 cm⁻¹ HSE06's values, which come from its forces, are now and then rough. ", "definitions": "A local mode here lies outside the perfect crystal's phonon bands (over 1% above their top, or in a gap and 2.5% clear of them), and has at least 30% of its kinetic energy on the light atoms and their neighbours. The defect's other atoms may have modes of their own, which are given apart, and only where they were calculated and lie over 2% above the bands. The point group is that of the atoms within about 3 Å of the defect, to 0.05 Å. Modes that it makes degenerate are given as one, at their mean, since the cell's shape and its k-points can split them, and can lower the point group too. Wavenumbers are harmonic unless they're called anharmonic, and are for each element's commonest isotope. Whether a mode shows in infrared absorption or Raman scattering isn't calculated. A light atom's force constants and own wavenumbers are with every other atom held, along its three principal axes, and aren't lines of a spectrum. Its quartiles are those of the wavenumbers among which its kinetic energy along that axis is shared once all atoms move. Inside the host's bands these are rough, since they rest mostly on the perfect crystal's force constants, and are no sharp lines. A small v is a vacancy.", "structure_in_r²SCAN": {"shape": "One N lies 0.62 Å from a 3-fold site of S, with 3 Mo at 1.97 Å and 1 F at 2.40 Å. One F lies on a 3-fold site of S, with 3 Mo at 2.26 to 2.27 Å and 1 N at 2.40 Å. Those two atoms are 2.40 Å apart.", "point_group": "C3v", "atoms_Å": {"N#1": "0.000 0.000 0.000", "F#2": "-0.002 0.001 -2.401", "Mo#3": "1.504 -0.865 -0.942", "Mo#4": "0.001 1.734 -0.943", "Mo#5": "-1.504 -0.866 -0.943"}, "largest_force_left_eV/Å": 0.007}, "electrons_in_r²SCAN": {"net_spin_μB": 0, "least_gap_within_one_spin_at_the_k_point_eV": 1.24, "energies_of_other_net_spins_above_it_unrelaxed_eV": {"2 μB": 1.13}}, "top_of_the_host's_phonon_bands_in_r²SCAN": "476 cm⁻¹, from the force constants of a perfect cell of 120 sites. Those lack the long-range field of the longest longitudinal optical waves, which may lie higher, or in a gap. Without that field a gap among the optical bands can also close, and a mode in it then isn't listed.", "local_modes": [{"r²SCAN_wavenumber_cm⁻¹": 614, "degeneracy": 1, "lies": "29% above the host's phonon bands", "shares_of_its_kinetic_energy": {"N#1": 0.8, "F#2": 0.14, "Mo#4": 0.02}, "moves_for_a_longest_of_1": {"N#1": "-0.05 -0.06 1.00", "F#2": "0.00 0.00 -0.36", "Mo#3": "0.04 -0.02 -0.03", "Mo#4": "0.00 0.05 -0.03", "Mo#5": "-0.04 -0.02 -0.03"}, "changes_of_bonds_with_those_moves": {"N#1–Mo#4": 0.6, "N#1–Mo#3": 0.54, "N#1–Mo#5": 0.46, "N#1–F#2": 1.36, "F#2–Mo#4": 0.26, "F#2–Mo#5": 0.25, "F#2–Mo#3": 0.25}, "direction_of_N#1's_move": "5° from the c axis", "isotopes_in_r²SCAN": [{"change": "¹⁵N in place of ¹⁴N at N#1", "wavenumber_cm⁻¹": 598, "shift_cm⁻¹": -16.4}], "by_method_cm⁻¹": {"r²SCAN": 614, "HSE06": 622, "PBEsol": 606, "RPBE": 585}, "methods'_range_as_%_of_their_mean": 6.2}, {"r²SCAN_wavenumber_cm⁻¹": 608, "degeneracy": 2, "split_in_this_cell_into_cm⁻¹": [610, 605], "lies": "28% above the host's phonon bands", "shares_of_its_kinetic_energy": {"N#1": 0.92, "Mo#5": 0.02, "Mo#3": 0.02, "Mo#4": 0.02}, "isotopes_in_r²SCAN": [{"change": "¹⁵N in place of ¹⁴N at N#1", "wavenumber_cm⁻¹": 589, "shift_cm⁻¹": -18.9}], "by_method_cm⁻¹": {"r²SCAN": 610, "HSE06": 615, "PBEsol": 608, "RPBE": 599}, "methods'_range_as_%_of_their_mean": 2.7}, {"r²SCAN_wavenumber_cm⁻¹": 257, "degeneracy": 1, "lies": "in the gap between the host's phonon bands, from 241 to 287 cm⁻¹", "motion": "It's mostly a motion of other atoms, with under a tenth of its kinetic energy on N#1 and F#2.", "shares_of_its_kinetic_energy": {"Mo#5": 0.2, "Mo#3": 0.19, "Mo#4": 0.18, "N#1": 0.05, "F#2": 0.02}, "moves_for_a_longest_of_1": {"N#1": "-0.01 0.01 -1.00", "F#2": "0.04 -0.05 -0.56", "Mo#3": "0.66 -0.33 0.05", "Mo#4": "0.01 0.73 0.06", "Mo#5": "-0.67 -0.35 0.05"}, "changes_of_bonds_with_those_moves": {"N#1–Mo#4": 0.12, "N#1–Mo#3": 0.16, "N#1–Mo#5": 0.16, "N#1–F#2": -0.44, "F#2–Mo#4": 0.99, "F#2–Mo#5": 0.98, "F#2–Mo#3": 0.92}, "isotopes_in_r²SCAN": [{"change": "¹⁵N in place of ¹⁴N at N#1", "wavenumber_cm⁻¹": 257, "shift_cm⁻¹": -0.5}], "by_method_cm⁻¹": {"r²SCAN": 257, "HSE06": 260, "PBEsol": 249, "RPBE": 248}, "methods'_range_as_%_of_their_mean": 4.9}], "light_atoms_in_r²SCAN": [{"atom": "N#1", "neighbours_Å": {"Mo#4": 1.974, "Mo#3": 1.974, "Mo#5": 1.974, "F#2": 2.401}, "principal_axes": [{"axis": "-1.00 -0.06 0.01", "force_constant_eV/Å²": 17.8, "own_wavenumber_cm⁻¹": 589, "quartiles_cm⁻¹": [610, 610, 610]}, {"axis": "-0.06 1.00 -0.02", "force_constant_eV/Å²": 17.6, "own_wavenumber_cm⁻¹": 585, "quartiles_cm⁻¹": [610, 610, 610]}, {"axis": "0.01 0.03 1.00", "force_constant_eV/Å²": 16.3, "own_wavenumber_cm⁻¹": 563, "quartiles_cm⁻¹": [610, 610, 610]}]}, {"atom": "F#2", "neighbours_Å": {"Mo#4": 2.265, "Mo#5": 2.266, "Mo#3": 2.269, "N#1": 2.401}, "principal_axes": [{"axis": "0.00 0.00 1.00", "force_constant_eV/Å²": 11.7, "own_wavenumber_cm⁻¹": 409, "quartiles_cm⁻¹": [340, 400, 410]}, {"axis": "0.81 0.59 0.00", "force_constant_eV/Å²": 3.14, "own_wavenumber_cm⁻¹": 212, "quartiles_cm⁻¹": [220, 220, 220]}, {"axis": "-0.59 0.81 0.00", "force_constant_eV/Å²": 3.07, "own_wavenumber_cm⁻¹": 210, "quartiles_cm⁻¹": [220, 220, 220]}]}], "bonds_by_method_Å": {"mean from N#1 to Mo#4, Mo#3 and Mo#5": {"r²SCAN": 1.974, "HSE06": 1.965, "PBEsol": 1.971, "RPBE": 1.983}, "mean from F#2 to Mo#4, Mo#5 and Mo#3": {"r²SCAN": 2.267, "HSE06": 2.261, "PBEsol": 2.27, "RPBE": 2.3}}, "host_crystal": {"primitive_cell_Å": ["3.1690 0.0000 0.0000", "-1.5845 2.7444 0.0000", "0.0000 0.0000 12.3240"], "supercell_matrices": {"72 sites": [[2, 4, 0], [2, -2, 0], [-1, 0, -1]]}}, "run_times": ["r²SCAN relaxation, force constants and local modes, in VASP, in the small cell (72 atoms): 3,818 s on 16 vCPUs (AMD EPYC).", "HSE06 relaxation and displacements, in VASP, in the small cell (72 atoms): 5,090 s on 32 vCPUs (AMD EPYC).", "PBEsol relaxation and displacements, in VASP, in the small cell (72 atoms): 578 s on 16 vCPUs (Intel Xeon).", "RPBE relaxation and displacements, in VASP, in the small cell (72 atoms): 613 s on 16 vCPUs (AMD EPYC).", "r²SCAN single point at another spin, in VASP, in the small cell (72 atoms): 314 s on 16 vCPUs (AMD EPYC)."]}